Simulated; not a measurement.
{"material": "amorphous SiO₂/largely crystalline HfO₂ with an oxide layer of 75% Te and 25% Sr", "family": "dipole layers between amorphous silica and largely crystalline hafnia", "design": {"dopant": "Sr", "codopant": "Te", "share": 75}, "added_cations_1e14_per_cm2": {"Sr": 1.81, "Te": 5.44}, "method": "Learned potentials made this structure. NEP89 quenched the two films, and PET-MAD relaxed them, and then, with every mass set to 25 u, melted the middle of the stack at 5000 K, held it at 3200 K for 4.5 ps, cooled it to 1400 K in 9 ps and then to 100 K, and relaxed it. r²SCAN at 500 eV (PAW, Γ point, dipole correction) then relaxed it for up to 12 steps, towards 0.12 eV/Å. Atoms tagged 0 stayed where the potentials put them, and those tagged 2 moved as one body. The undoped stacks' and crystalline oxides' values were calculated beforehand in the DFT code, with the same PAW files. A threshold shift is the vacuum step of a blank, which is the same stack with a layer of HfO₂, less this stack's.", "check_against_measurements": "This method missed its check: for six elements, differences between mean shifts were 0.32 V off, where 0.25 was allowed and predicting no change gives 0.44. That supports a large change's direction, and not its size. The other quantities are unchecked. Measured with Sr alone, in other stacks: the most negative of five caps of unknown dose (Kirsch et al., Applied Physics Letters, 2008), whose shifts were 0.25 to 0.6 V in size (Sivasubramani et al., VLSI Symposium 2007). No measured shift was compared for Te.", "limits": "There is no silicon channel, gate metal or fixed charge, and the layer was put at the interface by hand. The potentials have no explicit long-range electrostatics. PET-MAD's energies favour large dipoles more than r²SCAN's do, so it probably exaggerates differences between layers. The slab's free faces can set its gap. The melt's height is fixed by an assumed volume for each oxide, which the added thickness mostly repeats.", "note": "This is one small glass. Its step scatters from glass to glass by 0.6 to 1.2 V, depending on the layer, so only the mean of many is a prediction. A state's shares are as the DFT code divides it among the atoms, and another division would give other shares.", "zero_of_the_shifts": "The blank only adds HfO₂ to HfO₂, which should shift nothing, yet its vacuum step lies 0.26 ± 0.05 V from that of the stack with no layer, for an unknown cause. So the zero of these shifts is unsure by about that much, and those from the blank were mostly more negative than the measured ones.", "threshold_shift_of_all_cells_V": {"mean": -0.873, "standard_error": 0.079, "cells": 127, "mean_from_the_stack_with_no_layer": -0.61}, "r2SCAN": {"vacuum_step_hafnia_less_silica_eV": -1.382, "slab_gap_eV": 3.606, "highest_filled_state_shares": {"O": 0.93, "Si": 0.0, "Hf": 0.03, "Te": 0.04, "Sr": 0.0}, "lowest_empty_state_shares": {"O": 0.45, "Si": 0.02, "Hf": 0.04, "Te": 0.5, "Sr": 0.0}, "threshold_shift_V": -0.293, "largest_force_left_eV_per_angstrom": 0.091, "dopants": {"Sr": {"effective_coordination_number": 5.69, "oxygen_bond_angstrom": 2.522, "share_of_its_oxygens_on_Si": 0.7, "share_of_its_oxygens_on_Hf": 0.4}, "Te": {"effective_coordination_number": 3.26, "oxygen_bond_angstrom": 1.933, "share_of_its_oxygens_on_Si": 0.22, "share_of_its_oxygens_on_Hf": 0.67}}, "Si_O_Si_bridges": 45, "oxygens_on_one_Si": 7, "O_O_bonds": 0}, "structure_from_the_learned_potentials": {"cell_angstrom": [10.5, 10.5, 30.0], "elements": "O O O Si O O O Si Si Si O O O O Si O O O O O O O O O O Si Si O O O Si Si O Si O O Si O O O Si Si Si O Si O O Si O O O O O O O O Si O Si O O Si Si O Si O Si Si O Si O O O Hf O O Hf O O Hf O O O Hf O O Hf Hf Hf O O Hf Hf O O O Hf Hf O O O O O O O Hf O Hf Hf Hf O O O O O O O Hf O O Hf O O Hf O Hf O O O Hf Hf O Hf O O O O O O O O Hf Hf O O O O Te O O O Te O Sr O O Te Te O O Sr O O Te O Te", "tags": "1001110110101101100000101001101011100010000010100111001000101100001101112212211111121222211122112122221221111212122211112211211111112121122221211111111111111111111111", "positions_angstrom": [[7.466, 10.381, 12.07], [8.244, 7.063, 5.231], [1.873, 1.411, 7.05], [4.383, 3.313, 14.658], [3.21, 7.477, 12.524], [2.274, 6.274, 10.301], [1.326, 9.439, 7.319], [7.422, 6.063, 11.169], [9.717, 2.621, 9.684], [7.905, 9.722, 8.526], [7.093, 0.81, 19.446], [9.821, 8.393, 6.509], [7.34, 7.651, 11.543], [2.825, 10.04, 12.258], [4.308, 3.884, 6.439], [0.334, 2.732, 10.906], [6.05, 3.167, 9.958], [9.495, 9.501, 8.856], [7.973, 9.884, 5.315], [5.726, 4.216, 5.716], [7.394, 2.097, 5.583], [3.8, 10.243, 7.544], [9.185, 1.68, 12.762], [7.485, 3.846, 7.632], [7.574, 5.926, 9.552], [7.238, 3.66, 6.019], [0.405, 1.994, 6.799], [5.218, 9.608, 16.87], [6.702, 2.445, 12.207], [1.698, 5.361, 7.786], [3.935, 8.966, 12.832], [2.68, 9.256, 8.167], [3.998, 3.75, 10.82], [1.677, 9.783, 11.153], [8.518, 1.681, 10.281], [7.784, 0.582, 7.645], [1.443, 4.853, 6.255], [3.001, 4.612, 5.745], [3.76, 6.668, 16.467], [8.394, 4.509, 5.241], [8.338, 4.94, 8.49], [3.43, 1.327, 7.44], [1.965, 6.646, 8.725], [0.536, 7.417, 8.782], [6.719, 9.153, 11.309], [4.382, 4.26, 8.043], [9.333, 4.162, 9.48], [0.031, 8.687, 7.912], [7.431, 8.528, 7.488], [2.359, 9.732, 9.688], [6.384, 1.446, 16.863], [5.192, 9.073, 11.792], [0.649, 3.451, 6.162], [0.347, 5.81, 5.452], [6.889, 9.581, 9.753], [4.195, 2.248, 6.352], [9.213, 5.822, 5.767], [9.158, 5.789, 7.394], [5.621, 3.598, 11.604], [9.852, 1.128, 5.919], [7.678, 8.91, 18.358], [0.197, 1.642, 12.175], [8.248, 0.815, 6.091], [3.086, 7.684, 8.106], [8.273, 8.459, 6.072], [10.147, 2.132, 8.195], [1.874, 7.05, 11.702], [4.557, 3.276, 9.343], [3.798, 1.894, 8.912], [7.895, 1.438, 11.794], [0.975, 8.342, 11.418], [6.214, 5.147, 11.701], [9.252, 1.03, 22.494], [5.329, 9.866, 23.194], [1.882, 0.61, 18.592], [4.055, 2.724, 24.392], [5.528, 6.187, 22.882], [0.057, 2.4, 20.821], [9.529, 7.944, 22.066], [3.938, 4.231, 20.267], [7.716, 5.703, 15.013], [2.087, 8.079, 18.716], [10.059, 7.809, 19.048], [2.948, 7.749, 24.138], [4.282, 9.262, 14.354], [1.16, 4.4, 22.699], [5.422, 2.654, 22.852], [7.882, 0.987, 24.03], [0.491, 6.396, 22.682], [1.182, 5.612, 16.882], [1.273, 1.952, 13.285], [8.76, 1.422, 20.393], [2.708, 4.402, 24.001], [3.509, 9.704, 24.587], [8.95, 3.767, 22.245], [7.439, 6.621, 21.845], [0.09, 2.598, 22.959], [3.068, 0.714, 20.295], [6.127, 8.135, 23.683], [6.977, 5.974, 24.379], [3.914, 4.307, 22.356], [6.442, 4.372, 22.475], [4.591, 0.949, 18.947], [8.842, 9.508, 23.992], [1.254, 8.344, 23.229], [0.822, 6.238, 19.311], [4.209, 9.534, 20.592], [5.804, 9.79, 19.142], [8.143, 4.914, 20.678], [8.103, 7.608, 23.553], [7.746, 9.643, 15.588], [9.251, 2.657, 24.511], [6.663, 8.943, 20.78], [1.577, 2.732, 24.564], [1.678, 6.158, 24.443], [1.232, 0.741, 23.023], [1.426, 9.933, 20.822], [8.272, 7.915, 20.25], [4.722, 3.586, 13.113], [4.789, 4.05, 18.35], [10.339, 9.837, 22.43], [3.982, 7.777, 22.48], [9.353, 9.884, 20.546], [6.155, 2.48, 18.625], [6.266, 0.044, 24.769], [3.185, 4.702, 17.044], [4.829, 6.091, 20.766], [7.397, 3.865, 17.265], [9.984, 5.75, 20.859], [3.553, 7.596, 20.388], [0.874, 2.527, 18.89], [4.637, 8.014, 18.589], [8.014, 4.3, 23.877], [2.537, 2.701, 20.258], [6.545, 0.925, 22.465], [1.804, 6.764, 21.05], [10.262, 9.578, 16.985], [6.776, 2.739, 24.36], [9.407, 6.033, 23.889], [3.932, 0.927, 22.516], [4.133, 6.015, 24.401], [0.392, 9.746, 19.049], [2.807, 1.123, 24.162], [5.313, 2.819, 20.665], [2.734, 5.449, 19.026], [10.251, 4.544, 14.396], [8.768, 5.497, 12.008], [5.882, 0.279, 15.463], [5.158, 4.333, 15.714], [0.452, 0.278, 11.337], [7.82, 3.169, 19.764], [6.634, 5.372, 16.509], [10.453, 2.779, 16.692], [1.794, 1.567, 15.606], [4.343, 1.748, 15.107], [7.764, 6.227, 19.265], [8.691, 8.557, 16.767], [3.443, 8.38, 17.108], [10.396, 4.416, 18.732], [2.886, 3.876, 15.005], [2.233, 3.952, 12.468], [2.322, 3.053, 17.564], [9.883, 1.098, 18.773], [9.645, 6.086, 13.586], [0.936, 6.042, 12.583], [10.033, 4.579, 16.724]]}, "structure_after_r2SCAN": {"cell_angstrom": [10.5, 10.5, 30.0], "elements": "O O O Si O O O Si Si Si O O O O Si O O O O O O O O O O Si Si O O O Si Si O Si O O Si O O O Si Si Si O Si O O Si O O O O O O O O Si O Si O O Si Si O Si O Si Si O Si O O O Hf O O Hf O O Hf O O O Hf O O Hf Hf Hf O O Hf Hf O O O Hf Hf O O O O O O O Hf O Hf Hf Hf O O O O O O O Hf O O Hf O O Hf O Hf O O O Hf Hf O Hf O O O O O O O O Hf Hf O O O O Te O O O Te O Sr O O Te Te O O Sr O O Te O Te", "tags": "1001110110101101100000101001101011100010000010100111001000101100001101112212211111121222211122112122221221111212122211112211211111112121122221211111111111111111111111", "positions_angstrom": [[7.533, 10.367, 12.064], [8.244, 7.063, 5.231], [1.873, 1.411, 7.05], [4.694, 3.171, 14.467], [3.309, 7.393, 12.454], [2.329, 6.244, 10.256], [1.326, 9.439, 7.319], [7.506, 6.072, 11.146], [9.754, 2.613, 9.684], [7.905, 9.722, 8.526], [7.603, 0.731, 19.021], [9.821, 8.393, 6.509], [7.408, 7.654, 11.542], [2.876, 9.957, 12.292], [4.308, 3.884, 6.439], [0.393, 2.707, 10.88], [6.073, 3.049, 9.895], [9.495, 9.501, 8.856], [7.973, 9.884, 5.315], [5.726, 4.216, 5.716], [7.394, 2.097, 5.583], [3.8, 10.243, 7.544], [9.301, 1.628, 12.757], [7.485, 3.846, 7.632], [7.6, 5.958, 9.525], [7.238, 3.66, 6.019], [0.405, 1.994, 6.799], [5.781, 9.526, 16.515], [6.904, 2.493, 12.144], [1.698, 5.361, 7.786], [4.003, 8.868, 12.799], [2.68, 9.256, 8.167], [4.075, 3.877, 10.732], [1.74, 9.738, 11.164], [8.604, 1.612, 10.26], [7.784, 0.582, 7.645], [1.443, 4.853, 6.255], [3.001, 4.612, 5.745], [4.211, 6.625, 16.057], [8.394, 4.509, 5.241], [8.338, 4.94, 8.49], [3.43, 1.327, 7.44], [1.965, 6.646, 8.725], [0.536, 7.417, 8.782], [6.776, 9.145, 11.304], [4.382, 4.26, 8.043], [9.312, 4.143, 9.492], [0.031, 8.687, 7.912], [7.431, 8.528, 7.488], [2.41, 9.722, 9.698], [6.965, 1.4, 16.46], [5.251, 9.062, 11.772], [0.649, 3.451, 6.162], [0.347, 5.81, 5.452], [6.899, 9.583, 9.754], [4.195, 2.248, 6.352], [9.213, 5.822, 5.767], [9.158, 5.789, 7.394], [5.752, 3.569, 11.496], [9.852, 1.128, 5.919], [8.202, 8.844, 17.946], [0.303, 1.616, 12.152], [8.248, 0.815, 6.091], [3.086, 7.684, 8.106], [8.273, 8.459, 6.072], [10.147, 2.132, 8.195], [1.95, 6.998, 11.659], [4.568, 3.271, 9.321], [3.798, 1.894, 8.912], [8.018, 1.408, 11.781], [1.046, 8.294, 11.415], [6.321, 5.118, 11.654], [9.755, 0.971, 22.073], [5.831, 9.808, 22.774], [2.415, 0.543, 18.17], [4.557, 2.665, 23.971], [6.03, 6.129, 22.461], [0.546, 2.329, 20.434], [10.029, 7.897, 21.659], [4.434, 4.167, 19.864], [8.01, 5.737, 14.747], [2.575, 8.023, 18.317], [10.543, 7.754, 18.579], [3.451, 7.691, 23.718], [4.376, 9.107, 14.321], [1.663, 4.341, 22.278], [5.924, 2.595, 22.431], [8.385, 0.929, 23.609], [0.993, 6.338, 22.261], [1.59, 5.561, 16.571], [1.42, 1.904, 13.22], [9.263, 1.32, 19.972], [3.211, 4.344, 23.58], [4.012, 9.646, 24.166], [9.465, 3.732, 21.828], [7.954, 6.547, 21.418], [0.592, 2.54, 22.538], [3.598, 0.65, 19.875], [6.63, 8.077, 23.263], [7.479, 5.916, 23.958], [4.417, 4.248, 21.935], [6.945, 4.314, 22.054], [5.124, 0.875, 18.528], [9.345, 9.45, 23.571], [1.756, 8.286, 22.808], [1.31, 6.2, 18.896], [4.731, 9.463, 20.178], [6.322, 9.7, 18.751], [8.651, 4.84, 20.25], [8.606, 7.55, 23.132], [8.254, 9.678, 15.225], [9.753, 2.598, 24.091], [7.203, 8.87, 20.384], [2.08, 2.674, 24.143], [2.181, 6.1, 24.022], [1.735, 0.682, 22.603], [1.95, 9.882, 20.407], [8.798, 7.824, 19.835], [4.834, 3.396, 12.901], [5.318, 4.04, 17.959], [10.842, 9.779, 22.01], [4.484, 7.718, 22.06], [9.882, 9.798, 20.124], [6.664, 2.413, 18.25], [6.768, -0.014, 24.349], [3.59, 4.679, 16.704], [5.331, 6.022, 20.357], [7.828, 3.789, 16.872], [10.445, 5.768, 20.438], [4.048, 7.522, 19.963], [1.364, 2.472, 18.548], [5.138, 7.927, 18.174], [8.517, 4.242, 23.456], [3.048, 2.617, 19.916], [7.048, 0.867, 22.044], [2.288, 6.723, 20.639], [10.798, 9.568, 16.557], [7.278, 2.681, 23.939], [9.909, 5.974, 23.468], [4.434, 0.869, 22.095], [4.636, 5.957, 23.98], [0.938, 9.667, 18.642], [3.31, 1.065, 23.742], [5.822, 2.757, 20.244], [3.238, 5.425, 18.669], [10.435, 4.492, 14.224], [8.875, 5.523, 11.933], [6.391, 0.234, 15.153], [5.541, 4.273, 15.364], [0.524, 0.238, 11.331], [8.336, 3.082, 19.357], [6.965, 5.291, 16.271], [10.934, 2.734, 16.382], [2.219, 1.326, 15.433], [4.748, 1.63, 14.958], [8.266, 6.135, 18.817], [9.223, 8.563, 16.355], [3.964, 8.349, 16.674], [10.888, 4.336, 18.432], [3.203, 3.735, 14.812], [2.365, 3.921, 12.436], [2.844, 3.009, 17.297], [10.409, 1.022, 18.376], [9.749, 6.072, 13.516], [1.043, 5.975, 12.514], [10.444, 4.501, 16.43]]}, "run_times": ["melt and quench of 2 cells with the learned potential PET-MAD, 64 runs (166 atoms): 2,461 to 4,590 s each on 4 vCPUs (AMD EPYC, Intel Xeon).", "r²SCAN relaxation, 128 runs (166 atoms): 135 to 1,340 s each on 16 vCPUs (AMD EPYC, Intel Xeon).", "HSE06 single point, 3 runs (166 atoms): 553 to 999 s each on 16 vCPUs (AMD EPYC, Intel Xeon)."]}